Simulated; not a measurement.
{"formula": "V(SO4)2Cl", "space_group": "C2/m", "property": "refractive index and optical absorption", "method": {"name": "r²SCAN+rVV10 by independent particles, moved to HSE06's gap, without excitons, local fields, phonons or spin–orbit coupling", "program": "dft", "known_error": "We have no test on magnets, and in our tests on 54 other crystals with direct gaps over 1.2 eV, it missed the refractive index measured below the gap by 3% on average."}, "notes": ["HSE06 can hold up moments and open a false gap in a compound that is really a metal, as many with one d electron or a mixed valence are.", "The onsets share the error of HSE06's gap. In our tests on seven magnetic oxides of Ti or V, HSE06's gap was 0.9 to 2.2 eV wider than the measured one.", "Coordinates of k are in the reciprocal axes of the conventional cell.", "The remaining notes are on the crystal's structure and ground state.", "Without a U, the gap in r²SCAN+rVV10 of a compound with moments on an open d shell can be several times too narrow.", "r²SCAN+rVV10 can choose the wrong magnetic order, or give one to a crystal that really has none."], "caution": "Some of these results are doubtful; see the notes after them.", "values": {"refractive_index_at_long_wavelengths": 1.96, "electronic_permittivity": 3.85, "refractive_index_at_589_nm": 2.24, "refractive_index_at_589_nm_by_polarisation": {"nearly perpendicular to the ab plane": 2.05, "along b": 2.31, "at 6° from a": 2.39}, "birefringence_at_long_wavelengths": 0.151, "birefringence_at_589_nm": 0.346, "abbe_number": null, "onset_of_direct_absorption_at_1_per_μm_eV": 2.05, "onset_above_band_gap_eV": 0.52, "onset_of_direct_absorption_at_10_per_μm_eV": 2.84, "direct_absorption_at_589_nm_per_μm": 4.2, "efficiency_of_an_ideal_solar_cell_0.5_μm_thick_by_direct_absorption_percent": 14.7}, "structure": {"cell": {"a": 7.964, "b": 5.137, "c": 9.395, "beta": 122.09}, "sites": [["V", "2a", 0, 0, 0], ["S", "4i", 0.4751, 0, 0.1917], ["Cl", "2c", 0, 0, 0.5], ["O", "4i", 0.2634, 0, 0.0443], ["O", "4i", 0.4962, 0, 0.351], ["O", "8j", 0.0704, 0.2664, 0.1663]], "relaxed_in": "r²SCAN+rVV10", "starting_structure": "a calculated one from the Alexandria database"}, "ground_state": {"method": "r²SCAN+rVV10", "program": "dft", "energy_above_hull_meV_per_atom": 111, "magnetic_order": "ferromagnetic", "kind_of_order_is_decided_in_this_method": false}, "notes_on_the_results": {"notes": ["Every transition is moved up by 1.37 eV, which makes the least direct gap 2.05 eV, as in HSE06. The band gap in HSE06 is 1.53 eV, and without a phonon or the flip of a spin nothing is absorbed between the two.", "The transition across r²SCAN+rVV10's least direct gap, at a point near k = (0, 0.31, 0.5), is weak: its Kane energy 2|p|²/m is 0.05 eV, as a mean over polarisations. No transition at that point up to 3.0 eV higher has a mean Kane energy of 1 eV.", "Some polarisation reaches 1 per μm at 2.05 eV, and at 2.40 eV all of them do, a spread of 0.35 eV. The first polarisation lies at 6° from a and the last nearly perpendicular to the ab plane, 87° apart.", "Up to 9 eV, the mean ε₂, smoothed by 0.1 eV, has peaks of 1.4 at 2.9 eV, 3.7 at 4.0 eV, 1.9 at 6.7 eV and 1.7 at 8.2 eV.", "Light of 589 nm lies above the direct gap, so the index there is the real part of a complex one, which we haven't tested and which can change fast with the wavelength. The mean index rises by 0.0030 from 656 to 486 nm, for an Abbe number of 416.2, which doesn't count, since the crystal absorbs at or near those wavelengths.", "Sunlight (AM1.5G) offers 28.1 mA/cm² above the band gap of 1.53 eV, of which a film 500 nm thick on a mirror, with no reflection at its front, absorbs 13.3 by direct transitions. With only the radiative loss of a perfect absorber with that gap, a film's efficiency would be 14.7%. That is as uncertain as the absorption near the edge.", "The shift exceeds the gap that it corrects, so the strength of the absorption near the edge is uncertain. Where that absorption is strong, the index is uncertain too, even at long wavelengths. In a magnet one shift for all transitions is crude, and those within an ion's own shell, which colour many such crystals, are missing. Local fields would lower the index and the absorption most for light polarised perpendicular to its layers. In our tests on four layered semiconductors, that index less the one within the layers was 0.2 to 0.6 too high, so a large birefringence may be half the real one, and a small one many times too small or of the wrong sign.", "The remaining notes are on the crystal's structure and ground state.", "The crystal's relaxation moved far from the starting structure.", "The magnetic order is undecided, since the lowest states are too close to rank with confidence."]}, "run_times": {"this_property": ["HSE06 single point with band energies, 2 runs (12 atoms, 48 k-points, spin-polarised): 23 s (bands at 1 k-point) and 43 s (bands at 5 k-points) on 16 vCPUs.", "r²SCAN+rVV10 single point with independent-particle optics (12 atoms, 240 k-points, 120-point k-mesh for the optics, 82 bands, k·p interpolation between the k-points, spin-polarised): 34 s on 16 vCPUs (Intel Xeon).", "r²SCAN+rVV10 single point with independent-particle optics (12 atoms, 240 k-points, 1 k-point for the optics, 21 empty bands, spin-polarised): 4.8 min on 16 vCPUs (Intel Xeon).", "Together these used 1.7 vCPU-hours."]}}